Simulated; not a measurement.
{"formula": "MgPd14Au", "space_group": "Amm2", "property": "relaxed structure and formation energy", "method": {"name": "r²SCAN", "program": "dft", "known_error": "On alloys and other crystals with few anions or none in our tests, it missed measured formation enthalpies by 0.05 eV per atom and volumes by 1.5% on average. Its competing phases and elements may have used any of our builds. Put on one zero, their energies agreed within 0.13 meV per atom in nine of ten, but about one magnetic run in fifty ended in another state."}, "notes": ["A learned potential took the relaxation's first steps, and DFT finished it. No distortion of lower symmetry was looked for, except any that an order of spins or orbitals brings, so the crystal may be unstable against one.", "The values with spin–orbit coupling rest on a further run, with no atom moved and the spins started along c. All the others leave it out.", "The hull is built from a list of measured and predicted phases of these elements, in the same method. Most of those were relaxed by a learned potential and then loosely by DFT, which in a few left the potential's cell as it was.", "In our tests the cohesive energies of 22 transition metals missed by 0.4 eV per atom on average, and a compound carries its elements' errors in proportion.", "The states at the Fermi level are averaged over about 0.1 eV.", "A label such as Pd1 counts that element's sites, in the structure's order.", "The formation energy is relative to hcp Mg, fcc Pd (ferromagnetic in r²SCAN, unlike the real metal; the moments lower that metal by about 10 meV per Pd atom) and fcc Au.", "Our list of phases has no other structure of this formula, so none was compared."], "caution": "Some of these results are doubtful; see the notes after them.", "structure": {"cell": {"a": 9.137, "b": 5.538, "c": 9.592}, "sites": [["Mg", "2a", 0, 0, 0], ["Pd", "2b", 0.5, 0, 0.1678], ["Pd", "2b", 0.5, 0, 0.6676], ["Pd", "4c", 0.2494, 0, 0.8341], ["Pd", "4c", 0.251, 0, 0.333], ["Pd", "4d", 0, 0.2494, 0.2497], ["Pd", "4e", 0.5, 0.2497, 0.9175], ["Pd", "8f", 0.2507, 0.2485, 0.0838], ["Au", "2a", 0, 0, 0.4995]], "relaxed_in": "r²SCAN", "before_relaxation": {"source": "a calculated one from the Alexandria database", "space_group": "Amm2", "cell": {"a": 9.235, "b": 5.581, "c": 9.68}, "sites": [["Mg", "2a", 0, 0, 0], ["Pd", "2b", 0.5, 0, 0.1687], ["Pd", "2b", 0.5, 0, 0.6686], ["Pd", "4c", 0.2492, 0, 0.8348], ["Pd", "4c", 0.2508, 0, 0.3338], ["Pd", "4d", 0, 0.2494, 0.2501], ["Pd", "4e", 0.5, 0.2497, 0.9185], ["Pd", "8f", 0.2506, 0.2487, 0.0847], ["Au", "2a", 0, 0, 0.5001]]}}, "values": {"formation_energy_eV_per_atom": -0.127, "energy_above_hull_meV_per_atom": 19, "cohesive_energy_eV_per_atom": 4.04, "band_gap_eV": 0.0, "states_at_fermi_level_per_eV_per_atom": 1.09, "unenhanced_sommerfeld_coefficient_mJ_per_K2_per_mol_of_atoms": 2.57, "density_g_per_cm3": 11.71, "volume_Å3_per_atom": 15.17, "magnetic_order": "ferromagnetic", "kind_of_order_is_decided_in_this_method": false, "net_moment_μB_per_formula_unit": 4.06, "formation_energy_with_spin_orbit_eV_per_atom": -0.129, "band_gap_with_spin_orbit_eV": 0.0, "states_at_fermi_level_with_spin_orbit_per_eV_per_atom": 1.17, "dimensions_of_bonding": 3, "is_polar": true, "nearest_neighbours_Å": {"Pd–Pd": 2.75, "Mg–Pd": 2.76, "Pd–Au": 2.77}, "neighbours": {"Mg": "10 Pd at 2.76 to 2.79 Å and 2 Au at 2.77 Å [anticuboctahedron]", "Pd1, Pd2 and Pd6": "12 Pd at 2.77 to 2.79 Å [anticuboctahedron]", "Pd3": "11 Pd at 2.76 to 2.79 Å and 1 Mg at 2.78 Å [cuboctahedron]", "Pd4": "11 Pd at 2.76 to 2.79 Å and 1 Au at 2.79 Å [cuboctahedron]", "Pd5": "8 Pd (1 at 2.76, 1 at 2.78 and 6 at 2.79 Å), 2 Mg at 2.76 and 2.77 Å and 2 Au at 2.77 Å [anticuboctahedron]", "Pd7": "10 Pd at 2.75 to 2.79 Å, 1 Mg at 2.79 Å and 1 Au at 2.80 Å [cuboctahedron]", "Au": "10 Pd (4 at 2.77, 2 at 2.79 and 4 at 2.80 Å) and 2 Mg at 2.77 Å [anticuboctahedron]"}, "lowest_mixture_of_other_formulas": [{"formula": "Pd", "share_of_atoms": 0.469}, {"formula": "MgPd6Au2", "space_group": "P4_2/mnm", "share_of_atoms": 0.281, "formation_energy_eV_per_atom": -0.287, "structure_is_from": "Alexandria"}, {"formula": "MgPd7", "space_group": "Fm-3m", "share_of_atoms": 0.25, "formation_energy_eV_per_atom": -0.263, "structure_is_by_analogy": true}], "energy_above_that_mixture_meV_per_atom": 19}, "notes_on_the_results": {"notes": ["The relaxed crystal is itself among the listed phases, one from Alexandria.", "The magnetic order is undecided, since the lowest states are too close to rank with confidence. DFT often gives a metal weak moments that the real one lacks, so this one's may not be real."]}, "run_times": {"relaxation_and_ground_state": ["The learned potential PET-MAD, first guess at the structure, which DFT may not use (16 atoms): 12 s on 4 vCPUs (AMD EPYC).", "r²SCAN single point, 2 runs (16 atoms): 35 s (128 k-points, light settings) and 65 s (48 k-points, spin-polarised) on 4 vCPUs (Intel Xeon).", "r²SCAN single point, 17 runs: from 26 s (16 atoms, 128 k-points, spin-polarised, light settings) to 6.2 min (32 atoms, 480 k-points, spin-polarised) on 16 vCPUs (Intel Xeon), summing to 23 min.", "r²SCAN relaxation, 2 runs (16 atoms, 5 steps): 65 s (180 k-points, spin-polarised) and 92 s (960 k-points) on 16 vCPUs (Intel Xeon).", "r²SCAN single point (16 atoms, 128 k-points, spin-polarised, light settings): 66 s on 16 vCPUs (Intel Xeon).", "r²SCAN single point with band energies (16 atoms, 960 k-points, bands at 154 k-points, spin-polarised): 4.5 min on 16 vCPUs (Intel Xeon).", "r²SCAN single point with density of states (16 atoms, 108 k-points, 864-point k-mesh for the density of states, spin-polarised): 77 s on 16 vCPUs (Intel Xeon).", "r²SCAN+SOC single point with density of states (16 atoms, 108 k-points, 864-point k-mesh for the density of states): 4.7 min on 16 vCPUs (Intel Xeon).", "Together these used 10 vCPU-hours."]}}